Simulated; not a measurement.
{"subject": "A step of wet etching: the Si–C bond of SiF₃–CH=CH₂, attacked in water by HF₂⁻, with 3 further water molecules", "context": "The cluster is a free molecule that stands for one site of a low-k film, as made or after a plasma, with no lattice to hold it. The etchant is met in buffered and dilute HF. Clusters and etchants are crossed systematically, so this needn't be a workable etch, and one step's rate isn't a film's etch rate.", "cluster_smiles": "C=[CH:2][Si:1](F)(F)F", "etchant_smiles": "[F-:3].F", "numbered_atoms": "1 is the centre, 2 leaves it, and 3 or an atom like it attacks. Protons on N, O, S and halogens are free to move, so the names are of the starting forms.", "total_charge": -1, "method": {"search": "A learned potential (OrbMol-v2), with a correction for the solvent that we fitted to DFT, searched at random for the complexes, intermediates and saddles, with protons passing directly or by way of the other molecules. It kept only paths on which the named etchant breaks the named bond, though a water may bind the centre too, and which leave the cluster's other bonds whole. So an attack by another of the molecules, on another bond or on a capping group may be faster. Most of that search ran on a quicker network that we taught to copy the potential, which then refined the lowest. All structures are closed shells, so no path by way of radicals, or of the solid's own electrons and holes, was searched.", "structures_and_vibrations": "B3LYP-D4 in PySCF, in a C-PCM continuum of water with SMD's radii (but at least 2 Å for metals), then converged the lowest candidates, followed each saddle downhill to both its ends by relaxations in short steps, and gave the vibrations, by differences of its forces. Its basis is def2-SVP on H to F, and def2-TZVP on heavier atoms without the main groups' f functions, with diffuse functions on N, chalcogens and halogens. Every structure, vibration and energy here is from DFT or beyond. ", "energies": "Final energies are single points by PySCF, in the def2-TZVPD basis with density fitting, in SMD's continuum of water at 25 °C, with SMD18's radii for Br and I and at least 2 Å for each metal. Elements past Kr have def2's scalar-relativistic core potentials, and there is no other relativity, no spin–orbit coupling and no counterpoise correction. The second continuum is C-PCM, with 1.2 times the van der Waals radii (1.32 Å for H, and at least 2.4 Å for metals) and no surface tensions. The values in a vacuum are on the same structures. There most ions with two or more negative charges don't bind their last electrons, which only the basis holds in. CCSD(T) is a composite estimate of its basis limit in a vacuum, with ωB97M-V's solvation energy added: Hartree–Fock in quadruple zeta, MP2's correlation extrapolated from triple and quadruple zeta (both by PySCF), and Psi4's DLPNO-CCSD(T) less its local MP2 in triple zeta, with its normal cut-offs, but for a tight one on pairs and looser ones on triples. The bases are jun-cc-pV(n+d)Z for H, B to F and Al to Cl, cc-pwCVnZ for the d block, and aug-cc-pwCVnZ less its highest diffuse shell for the heavier p block, with core potentials from Cu on. The d block's outer cores and the heavier p block's d shells are correlated, and other cores are frozen. On 14 small reactions of ours, the local approximation was 0.014 eV (0.6% of their mean size) from canonical CCSD(T) on average, and at most 0.04 eV (3%), and bound every complex a little too weakly.", "charges_and_bond_orders": "Charges, Wiberg's bond orders (both in intrinsic atomic orbitals) and frontier levels are ωB97M-V's in SMD. Atoms are numbered by their lines in that point's own structure, and angles are in degrees.", "free_energies": "A free energy adds to each method's energy the zero-point and thermal terms of a rigid rotor and harmonic oscillator, with Grimme's free-rotor entropy for soft modes, at 1 mol/L. Each state is the lowest arrangement that was found for it, with no symmetry number or entropy of conformers, so values are for one bond. Changes of conformer and of hydrogen bonds, the moves of protons away from an intermediate's centre or within the reactants' and products' complexes, and a metal's uptake of water are all taken to be fast.", "barriers_and_rates": "The barrier is the largest rise in free energy along the path, from the separate reactants, their complex, or any intermediate that is reached before that rise's top. B3LYP-D4, with estimated thermal terms, judges which minima off the path are so reached. But where such a minimum seemed deep enough to raise the barrier, and its way in lay within about 30 kJ/mol of that top, ωB97M-V at 25 °C settles it for all methods. Every method's barrier is along the path that is lowest by ωB97M-V, which needn't be its own lowest. Rates are Eyring's, with no tunnelling or recrossing. The continuum is that of pure water at 25 °C at every temperature, which is a rough stand-in for a hot or concentrated bath, and its own entropy is counted in the energy. Bringing molecules together costs a gas's entropy here, so a barrier from the separate reactants probably grows too fast with temperature, by roughly 15 kJ/mol in 100 K, and these rates give no reliable activation energy."}, "known_errors": "These calculations missed their check against measurements, in every method. On 31 measured rates of molecules in water, ωB97M-V's barriers are 13 kJ/mol (17%) off on average, which is over a hundredfold in rate. It orders 49 of 53 clearly different pairs of molecules' rates rightly, but its differences are about as far off as the measured ones are large. Against 19 etch rates of Si, Ge and their compounds, each taken as one site's barrier, it's 27 kJ/mol (30%) off, and orders only 16 of 21 clear pairs rightly, so it doesn't predict selectivities. Its 22 activation energies are 30 kJ/mol (51%) too low on average. No molecule tested an oxidation, fluoride's attack on Si, or any bond of Si or Ge but Si–O, and nothing tested HfO₂, ZrO₂, a low-k film or any III–V compound but AlN. In our own tests, three new searches in place of the one, with an earlier and less thorough way of following them up, moved 102 barriers by 4 kJ/mol (6%) on average, 13 of them by over 10, and by at most 26. Converging and vibrating the structures again in a triple-zeta basis on every atom moved 21 smaller cases' barriers by 1.2 kJ/mol (1.4%) on average, and by at most 4. The forces leave out the grid's response. Adding it, on a finer grid, moved 34 structures' free energies by 0.3 kJ/mol on average (0.4% of a typical barrier), and by at most 3.", "separate_reactants": {"about": "The zero of every level is the cluster alone at 1 mol/L, and the etchant together with its waters at 1 mol/L, each in the continuum. The etchant's waters are arranged as in a further search, for forms with fewer hydrogen bonds, whose softer vibrations lower the free energy. ", "cluster": {"centre": "Si3", "centre's_charge": 2.03, "centre's_neighbours": [{"atoms": "Si3–C2", "group": "CH(C), which leaves", "length_ang": 1.812, "bond_order": 0.82, "charge": -0.67}, {"atoms": "Si3–F4", "group": "F", "length_ang": 1.598, "bond_order": 0.66, "charge": -0.57, "hydrogen_bonds_accepted": 0, "angle_from_the_leaving_atom": 113}, {"atoms": "Si3–F5", "group": "F", "length_ang": 1.595, "bond_order": 0.66, "charge": -0.57, "hydrogen_bonds_accepted": 0, "angle_from_the_leaving_atom": 112}, {"atoms": "Si3–F6", "group": "F", "length_ang": 1.598, "bond_order": 0.66, "charge": -0.57, "hydrogen_bonds_accepted": 0, "angle_from_the_leaving_atom": 114}], "highest_filled_eV": -10.8, "lowest_empty_eV": 0.924}, "etchant_with_its_waters": {"molecules": "HF₂⁻ + 3 H₂O", "highest_filled_eV": -11.33, "imaginary_modes_counted_as_real_per_cm": ["52i"]}}, "mechanism": "associative: the centre takes a new group, and the bond breaks afterwards", "lowest_path_found": [{"point": "the reactants' complex", "molecules": "SiC₂H₃F₃ + HF₂⁻ + 3 H₂O", "free_energy_at_25_C_kJ_per_mol": {"ωB97M-V": 34.9, "PBE0-D3(BJ)": 35.6, "r²SCAN-D4": 28.4, "LC-ωPBE-D3(BJ)": 38.9, "CCSD(T)": 40.8, "ωB97M-V in C-PCM": 38.3}, "energy_without_thermal_terms_by_ωB97M-V_kJ_per_mol": -25.8, "centre": "Si3", "centre's_charge": 2.01, "centre's_neighbours": [{"atoms": "Si3–C2", "group": "CH(C), which leaves", "length_ang": 1.815, "bond_order": 0.82, "charge": -0.65}, {"atoms": "Si3–F4", "group": "F", "length_ang": 1.608, "bond_order": 0.64, "charge": -0.58, "hydrogen_bonds_accepted": 0, "angle_from_the_leaving_atom": 111}, {"atoms": "Si3–F5", "group": "F", "length_ang": 1.595, "bond_order": 0.66, "charge": -0.57, "hydrogen_bonds_accepted": 0, "angle_from_the_leaving_atom": 115}, {"atoms": "Si3–F6", "group": "F", "length_ang": 1.595, "bond_order": 0.66, "charge": -0.57, "hydrogen_bonds_accepted": 0, "angle_from_the_leaving_atom": 115}]}, {"point": "held point 1", "what": "No lower saddle was found for this part, in which Si3–F7 forms. In its place this is the structure relaxed with Si3–F7 held apart, from which DFT falls to the bonded side when it's let go.", "force_left_on_that_bond_eV_per_ang": 0.05, "free_energy_at_25_C_kJ_per_mol": {"ωB97M-V": 39.3, "PBE0-D3(BJ)": 39.6, "r²SCAN-D4": 33.5, "LC-ωPBE-D3(BJ)": 43.1, "CCSD(T)": 43.9, "ωB97M-V in C-PCM": 38.3}, "energy_without_thermal_terms_by_ωB97M-V_kJ_per_mol": -23.7, "centre": "Si3", "centre's_charge": 2.01, "centre's_neighbours": [{"atoms": "Si3–C2", "group": "CH(C), which leaves", "length_ang": 1.813, "bond_order": 0.82, "charge": -0.65}, {"atoms": "Si3–F4", "group": "F", "length_ang": 1.597, "bond_order": 0.65, "charge": -0.57, "hydrogen_bonds_accepted": 0, "angle_from_the_leaving_atom": 114}, {"atoms": "Si3–F5", "group": "F", "length_ang": 1.597, "bond_order": 0.66, "charge": -0.57, "hydrogen_bonds_accepted": 0, "angle_from_the_leaving_atom": 115}, {"atoms": "Si3–F6", "group": "F", "length_ang": 1.6, "bond_order": 0.65, "charge": -0.58, "hydrogen_bonds_accepted": 0, "angle_from_the_leaving_atom": 111}, {"atoms": "Si3–F7", "group": "F", "length_ang": 3.278, "bond_order": 0, "charge": -0.64, "hydrogen_bonds_accepted": 2, "angle_from_the_leaving_atom": 76}]}, {"point": "intermediate 1", "what": "an adduct", "molecules": "SiC₂H₃F₄⁻ + HF + 3 H₂O", "free_energy_at_25_C_kJ_per_mol": {"ωB97M-V": 1.3, "PBE0-D3(BJ)": 3.3, "r²SCAN-D4": -5.2, "LC-ωPBE-D3(BJ)": 8.0, "CCSD(T)": 8.1, "ωB97M-V in C-PCM": 1.5}, "energy_without_thermal_terms_by_ωB97M-V_kJ_per_mol": -75.9, "centre": "Si3", "centre's_charge": 1.94, "centre's_neighbours": [{"atoms": "Si3–C2", "group": "CH(C), which leaves", "length_ang": 1.864, "bond_order": 0.76, "charge": -0.62}, {"atoms": "Si3–F4", "group": "F", "length_ang": 1.658, "bond_order": 0.57, "charge": -0.59, "hydrogen_bonds_accepted": 1, "angle_from_the_leaving_atom": 121}, {"atoms": "Si3–F5", "group": "F", "length_ang": 1.646, "bond_order": 0.6, "charge": -0.6, "hydrogen_bonds_accepted": 0, "angle_from_the_leaving_atom": 122}, {"atoms": "Si3–F6", "group": "F", "length_ang": 1.703, "bond_order": 0.51, "charge": -0.65, "hydrogen_bonds_accepted": 0, "angle_from_the_leaving_atom": 92}, {"atoms": "Si3–F7", "group": "F", "length_ang": 1.731, "bond_order": 0.47, "charge": -0.62, "hydrogen_bonds_accepted": 1, "angle_from_the_leaving_atom": 94}]}, {"point": "saddle 1", "what": "Between the two ends of its descents, Si3–F7 forms and H18 moves from F7 to O10.", "unstable_mode_per_cm": "180i", "that_mode_mostly_changes": ["Si3–F7", "O10–H18", "F7–H18"], "free_energy_at_25_C_kJ_per_mol": {"ωB97M-V": 28.9, "PBE0-D3(BJ)": 38.3, "r²SCAN-D4": 20.9, "LC-ωPBE-D3(BJ)": 39.1, "CCSD(T)": 41.4, "ωB97M-V in C-PCM": 28.8}, "energy_without_thermal_terms_by_ωB97M-V_kJ_per_mol": -49.2, "centre": "Si3", "centre's_charge": 1.91, "centre's_neighbours": [{"atoms": "Si3–C2", "group": "CH(C), which leaves", "length_ang": 1.877, "bond_order": 0.71, "charge": -0.6}, {"atoms": "Si3–F4", "group": "F", "length_ang": 1.708, "bond_order": 0.5, "charge": -0.61, "hydrogen_bonds_accepted": 1, "angle_from_the_leaving_atom": 98}, {"atoms": "Si3–F5", "group": "F", "length_ang": 1.677, "bond_order": 0.54, "charge": -0.64, "hydrogen_bonds_accepted": 0, "angle_from_the_leaving_atom": 101}, {"atoms": "Si3–F6", "group": "F", "length_ang": 1.712, "bond_order": 0.5, "charge": -0.61, "hydrogen_bonds_accepted": 1, "angle_from_the_leaving_atom": 99}, {"atoms": "Si3–F7", "group": "FH", "length_ang": 2.26, "bond_order": 0.2, "charge": -0.56, "hydrogen_bonds_accepted": 0, "angle_from_the_leaving_atom": 179}, {"atoms": "Si3–F8", "group": "F", "length_ang": 1.685, "bond_order": 0.53, "charge": -0.64, "hydrogen_bonds_accepted": 0, "angle_from_the_leaving_atom": 100}], "other_changing_bonds": [{"atoms": "F7–H18", "length_ang": 1.11, "bond_order": 0.44}, {"atoms": "O10–H18", "length_ang": 1.247, "bond_order": 0.39}]}, {"point": "intermediate 2", "what": "an adduct", "molecules": "SiC₂H₃F₅²⁻ + H₃O⁺ + 2 H₂O", "free_energy_at_25_C_kJ_per_mol": {"ωB97M-V": 19.6, "PBE0-D3(BJ)": 29.2, "r²SCAN-D4": 10.9, "LC-ωPBE-D3(BJ)": 29.0, "CCSD(T)": 34.5, "ωB97M-V in C-PCM": 26.7}, "energy_without_thermal_terms_by_ωB97M-V_kJ_per_mol": -68.7, "centre": "Si3", "centre's_charge": 1.89, "centre's_neighbours": [{"atoms": "Si3–C2", "group": "CH(C), which leaves", "length_ang": 1.908, "bond_order": 0.68, "charge": -0.57}, {"atoms": "Si3–F4", "group": "F", "length_ang": 1.714, "bond_order": 0.49, "charge": -0.66, "hydrogen_bonds_accepted": 0, "angle_from_the_leaving_atom": 93}, {"atoms": "Si3–F5", "group": "F", "length_ang": 1.716, "bond_order": 0.49, "charge": -0.66, "hydrogen_bonds_accepted": 0, "angle_from_the_leaving_atom": 93}, {"atoms": "Si3–F6", "group": "F", "length_ang": 1.753, "bond_order": 0.47, "charge": -0.61, "hydrogen_bonds_accepted": 1, "angle_from_the_leaving_atom": 179}, {"atoms": "Si3–F7", "group": "F", "length_ang": 1.79, "bond_order": 0.42, "charge": -0.6, "hydrogen_bonds_accepted": 1, "angle_from_the_leaving_atom": 92}, {"atoms": "Si3–F8", "group": "F", "length_ang": 1.751, "bond_order": 0.45, "charge": -0.62, "hydrogen_bonds_accepted": 1, "angle_from_the_leaving_atom": 93}]}, {"point": "saddle 2", "what": "Between the two ends of its descents, Si3–C2 breaks and H16 moves from O9 to C2.", "unstable_mode_per_cm": "1201i", "that_mode_mostly_changes": ["O9–H16", "C2–H16"], "free_energy_at_25_C_kJ_per_mol": {"ωB97M-V": 85.5, "PBE0-D3(BJ)": 87.7, "r²SCAN-D4": 60.6, "LC-ωPBE-D3(BJ)": 94.9, "CCSD(T)": 102.1, "ωB97M-V in C-PCM": 87.2}, "energy_without_thermal_terms_by_ωB97M-V_kJ_per_mol": 11.2, "centre": "Si3", "centre's_charge": 1.95, "centre's_neighbours": [{"atoms": "Si3–C2", "group": "CH₂(C), which leaves", "length_ang": 2.107, "bond_order": 0.44, "charge": -0.62}, {"atoms": "Si3–F4", "group": "F", "length_ang": 1.696, "bond_order": 0.51, "charge": -0.65, "hydrogen_bonds_accepted": 0, "angle_from_the_leaving_atom": 91}, {"atoms": "Si3–F5", "group": "F", "length_ang": 1.715, "bond_order": 0.49, "charge": -0.64, "hydrogen_bonds_accepted": 0, "angle_from_the_leaving_atom": 94}, {"atoms": "Si3–F6", "group": "F", "length_ang": 1.698, "bond_order": 0.52, "charge": -0.65, "hydrogen_bonds_accepted": 0, "angle_from_the_leaving_atom": 175}, {"atoms": "Si3–F7", "group": "F", "length_ang": 1.73, "bond_order": 0.47, "charge": -0.62, "hydrogen_bonds_accepted": 1, "angle_from_the_leaving_atom": 88}, {"atoms": "Si3–F8", "group": "F", "length_ang": 1.703, "bond_order": 0.5, "charge": -0.65, "hydrogen_bonds_accepted": 0, "angle_from_the_leaving_atom": 85}], "other_changing_bonds": [{"atoms": "C2–H16", "length_ang": 1.355, "bond_order": 0.41}, {"atoms": "O9–H16", "length_ang": 1.278, "bond_order": 0.37}]}, {"point": "the products' complex", "molecules": "SiH₂OF₅⁻ + C₂H₄ + 2 H₂O", "free_energy_at_25_C_kJ_per_mol": {"ωB97M-V": -124.8, "PBE0-D3(BJ)": -106.5, "r²SCAN-D4": -128.6, "LC-ωPBE-D3(BJ)": -113.0, "CCSD(T)": -119.2, "ωB97M-V in C-PCM": -125.0}, "energy_without_thermal_terms_by_ωB97M-V_kJ_per_mol": -207.3, "centre": "Si3", "centre's_charge": 2.01, "centre's_neighbours": [{"atoms": "Si3–C2", "group": "CH₂(C), which leaves", "length_ang": 4.361, "bond_order": 0, "charge": -0.35}, {"atoms": "Si3–F4", "group": "F", "length_ang": 1.686, "bond_order": 0.52, "charge": -0.65, "hydrogen_bonds_accepted": 0}, {"atoms": "Si3–F5", "group": "F", "length_ang": 1.688, "bond_order": 0.52, "charge": -0.65, "hydrogen_bonds_accepted": 0}, {"atoms": "Si3–F6", "group": "F", "length_ang": 1.678, "bond_order": 0.54, "charge": -0.64, "hydrogen_bonds_accepted": 0}, {"atoms": "Si3–F7", "group": "F", "length_ang": 1.72, "bond_order": 0.48, "charge": -0.62, "hydrogen_bonds_accepted": 1}, {"atoms": "Si3–F8", "group": "F", "length_ang": 1.686, "bond_order": 0.52, "charge": -0.65, "hydrogen_bonds_accepted": 0}, {"atoms": "Si3–O11", "group": "OH₂", "length_ang": 1.907, "bond_order": 0.39, "charge": -0.69, "hydrogen_bonds_accepted": 0}]}], "barrier": {"at_25_C_kJ_per_mol": {"ωB97M-V": 85.5, "PBE0-D3(BJ)": 87.7, "r²SCAN-D4": 65.8, "LC-ωPBE-D3(BJ)": 94.9, "CCSD(T)": 102.1, "ωB97M-V in C-PCM": 87.2}, "range_over_the_methods_kJ_per_mol": 36.3, "that_range_as_percent_of_ωB97M-V's_barrier": 42, "by_ωB97M-V_it_runs": "from the separate reactants to saddle 2", "its_parts_by_ωB97M-V_kJ_per_mol": {"energy_in_a_vacuum": 53.3, "the_continuum": -42.1, "zero_point_energy": 6.2, "thermal_enthalpy": -8.4, "minus_T_times_entropy": 76.6}, "the_same_rise_by_the_structures'_B3LYP-D4_kJ_per_mol": 101.0}, "rates": [{"celsius": 25, "barrier_by_ωB97M-V_kJ_per_mol": 85.5, "log10_of_the_rate_per_second_with_1_mol_per_L_of_etchant": {"ωB97M-V": -2.2, "PBE0-D3(BJ)": -2.6, "r²SCAN-D4": 1.3, "LC-ωPBE-D3(BJ)": -3.8, "CCSD(T)": -5.1, "ωB97M-V in C-PCM": -2.5}, "log10_of_the_dilute_rate_constant_from_the_separate_reactants_by_ωB97M-V_L_per_mol_s": -2.2}, {"celsius": 80, "barrier_by_ωB97M-V_kJ_per_mol": 98.4, "log10_of_the_rate_per_second_with_1_mol_per_L_of_etchant": {"ωB97M-V": -1.7, "PBE0-D3(BJ)": -2.0, "r²SCAN-D4": 2.0, "LC-ωPBE-D3(BJ)": -3.1, "CCSD(T)": -4.1, "ωB97M-V in C-PCM": -1.9}}], "other_minima": [{"point": "intermediate 3", "what": "an adduct", "molecules": "SiC₂H₅OF₄⁻ + HF + 2 H₂O", "free_energy_at_25_C_kJ_per_mol": {"ωB97M-V": 20.3, "PBE0-D3(BJ)": 30.3, "r²SCAN-D4": 14.2, "LC-ωPBE-D3(BJ)": 29.1, "CCSD(T)": 32.6, "ωB97M-V in C-PCM": 19.6}, "energy_without_thermal_terms_by_ωB97M-V_kJ_per_mol": -61.7, "centre": "Si3", "centre's_charge": 1.88, "centre's_neighbours": [{"atoms": "Si3–C2", "group": "CH(C), which leaves", "length_ang": 1.888, "bond_order": 0.71, "charge": -0.57}, {"atoms": "Si3–F4", "group": "F", "length_ang": 1.7, "bond_order": 0.51, "charge": -0.65, "hydrogen_bonds_accepted": 0, "angle_from_the_leaving_atom": 97}, {"atoms": "Si3–F5", "group": "F", "length_ang": 1.723, "bond_order": 0.48, "charge": -0.61, "hydrogen_bonds_accepted": 1, "angle_from_the_leaving_atom": 98}, {"atoms": "Si3–F6", "group": "F", "length_ang": 1.696, "bond_order": 0.51, "charge": -0.65, "hydrogen_bonds_accepted": 0, "angle_from_the_leaving_atom": 96}, {"atoms": "Si3–F7", "group": "F", "length_ang": 1.724, "bond_order": 0.48, "charge": -0.62, "hydrogen_bonds_accepted": 1, "angle_from_the_leaving_atom": 97}, {"atoms": "Si3–O11", "group": "OH₂", "length_ang": 2.058, "bond_order": 0.32, "charge": -0.69, "hydrogen_bonds_accepted": 0, "angle_from_the_leaving_atom": 179}]}], "net_reaction": {"about": "That bond's reaction with the neutral reagent, between separate molecules in the continuum with no explicit water, each at 1 mol/L but for water, which is pure. Against eight measured equilibria, ωB97M-V's net reactions are 28 kJ/mol (109%) too favourable for the four in which HF replaces a borate's OH, and 6 (47%) off on average for the rest. Against the NBS tables (Wagman et al., J. Phys. Chem. Ref. Data 11, Suppl. 2, 1982), ωB97M-V in SMD hydrates a lone HF 14 kJ/mol (43%) too weakly, and a water 4 kJ/mol (16%) too strongly, which by itself makes the side with HF too high.", "smiles": "C=C[Si](F)(F)F + F >> C=C + F[Si](F)(F)F", "free_energy_at_25_C_kJ_per_mol": {"ωB97M-V": -103.2, "PBE0-D3(BJ)": -96.5, "r²SCAN-D4": -109.7, "LC-ωPBE-D3(BJ)": -96.7, "CCSD(T)": -108.6, "ωB97M-V in C-PCM": -107.8}, "energy_without_thermal_terms_by_ωB97M-V_kJ_per_mol": -100.1}, "other_saddles_or_held_points": {"about": "These are the structures' own B3LYP-D4 energies, with no thermal terms, above the reactants' complex. None is on the paths above.", "list": [{"between": ["intermediate 3", "intermediate 1"], "is_a_saddle": true, "energy_kJ_per_mol": -18.7, "changing_bonds_ang": ["Si–O 2.87"]}, {"between": ["the products' complex", "intermediate 3"], "is_a_saddle": true, "energy_kJ_per_mol": 67.1, "changing_bonds_ang": ["C–Si 2.10", "C–H 1.31", "F–H 1.25", "F–H 1.55"]}]}, "starts_in_the_search": 6786, "series": ["SiF₃ bound to an organic group, in which what changes is the group that leaves", "SiF₃–CH=CH₂ with each etchant"], "structures_ang": {"the separate cluster": ["C 0.295 0.194 1.524", "C 0.648 0.297 0.231", "Si -0.436 -0.240 -1.118", "F -0.798 0.928 -2.147", "F -1.829 -0.811 -0.591", "F 0.199 -1.391 -2.027", "H 0.965 0.523 2.325", "H -0.670 -0.221 1.835", "H 1.626 0.720 -0.031"], "the reactants' complex": ["C -1.385 0.995 -0.522", "C -0.193 1.287 -1.065", "Si 0.398 0.514 -2.597", "F -0.045 1.375 -3.881", "F 1.985 0.449 -2.750", "F -0.209 -0.930 -2.897", "F 1.497 -1.331 -0.542", "F 2.410 0.134 0.953", "O -0.839 -2.353 0.183", "O 0.510 1.141 2.538", "O -1.439 -0.893 2.512", "H -1.737 1.499 0.385", "H -2.055 0.243 -0.951", "H 0.444 2.047 -0.596", "H 1.241 0.789 1.974", "H 1.962 -0.585 0.215", "H 0.025 -1.971 -0.111", "H 0.901 1.242 3.419", "H -1.472 -2.071 -0.494", "H -0.762 -0.180 2.532", "H -1.238 -1.402 1.695"], "held point 1": ["C 2.149 -1.113 0.504", "C 1.216 -0.162 0.677", "Si 1.562 1.396 1.537", "F 0.627 1.661 2.804", "F 1.448 2.705 0.630", "F 3.056 1.427 2.109", "F -1.525 1.750 0.492", "F -2.361 -0.087 1.565", "O -0.549 1.295 -1.916", "O -1.711 -2.360 0.174", "O -0.456 -1.437 -2.169", "H 1.913 -2.047 -0.016", "H 3.175 -1.001 0.868", "H 0.204 -0.325 0.296", "H -1.955 0.805 1.049", "H -1.152 1.711 -2.549", "H -0.937 1.486 -1.024", "H -1.936 -1.547 0.674", "H -1.275 -2.036 -0.645", "H -0.990 -1.672 -2.942", "H -0.503 -0.449 -2.118"], "intermediate 1": ["C -1.398 0.052 -2.097", "C -0.771 -1.094 -1.781", "Si -0.803 -1.959 -0.130", "F 0.433 -1.786 0.962", "F -2.053 -2.923 0.334", "F -0.007 -3.329 -0.752", "F -1.604 -0.655 0.679", "F 0.787 1.755 2.992", "O 2.446 0.176 1.334", "O 1.353 1.625 -0.778", "O -0.642 1.837 1.060", "H -1.989 0.611 -1.366", "H -1.346 0.476 -3.106", "H -0.205 -1.592 -2.578", "H 2.018 0.715 2.029", "H 1.855 1.093 -0.114", "H 1.849 -0.588 1.237", "H 0.018 1.870 0.316", "H 0.976 0.966 -1.384", "H 0.143 1.800 2.182", "H -1.059 0.951 0.962"], "saddle 1": ["C -0.111 -3.167 2.252", "C -0.326 -1.887 1.911", "Si -0.358 -1.198 0.166", "F -0.775 0.409 0.567", "F 0.078 -2.558 -0.713", "F 1.266 -0.664 0.063", "F -0.381 -0.330 -1.920", "F -1.972 -1.465 -0.235", "O -1.423 2.872 -0.385", "O 0.300 1.908 -2.204", "O 2.497 1.627 -0.709", "H 0.074 -3.941 1.498", "H -0.110 -3.506 3.296", "H -0.503 -1.178 2.734", "H -2.349 2.937 -0.668", "H -1.345 1.994 0.043", "H 2.570 2.253 0.028", "H -0.061 0.722 -2.066", "H -0.345 2.414 -1.638", "H 1.164 1.946 -1.703", "H 2.112 0.812 -0.317"], "intermediate 2": ["C 1.056 2.730 -0.823", "C 0.198 2.079 -1.624", "Si -0.713 0.434 -1.297", "F -2.246 1.114 -1.647", "F -0.515 -0.086 -2.920", "F -1.518 -1.090 -0.982", "F 0.808 -0.413 -0.880", "F -0.938 0.776 0.406", "O 0.290 0.168 2.666", "O 1.114 -1.766 1.213", "O -1.078 -2.998 0.801", "H 1.334 2.337 0.164", "H 1.526 3.682 -1.102", "H -0.016 2.560 -2.593", "H -1.332 -2.354 0.094", "H 0.968 0.823 2.894", "H 0.875 -1.054 1.915", "H 0.283 -2.374 1.137", "H 1.084 -1.242 0.342", "H -1.000 -3.858 0.360", "H -0.182 0.534 1.878"], "saddle 2": ["C 2.566 0.122 0.130", "C 1.279 -0.288 0.078", "Si 0.357 -0.925 -1.707", "F 1.856 -0.953 -2.500", "F 0.094 0.669 -2.282", "F -0.418 -1.560 -3.077", "F -1.164 -0.859 -0.887", "F 0.611 -2.492 -1.091", "O -0.128 1.928 0.004", "O -1.986 -1.160 1.643", "O -1.809 1.532 1.973", "H 3.243 -0.115 0.961", "H 2.995 0.739 -0.669", "H 0.934 -0.875 0.941", "H -2.692 1.912 1.843", "H 0.552 0.848 -0.058", "H -0.582 1.893 -0.859", "H -1.315 -1.624 2.167", "H -1.630 -1.149 0.726", "H -1.937 0.548 1.935", "H -0.826 1.809 0.729"], "the products' complex": ["C -2.448 -0.477 0.682", "C -2.461 -1.549 -0.119", "Si 1.727 -0.786 -1.066", "F 0.726 -2.032 -1.602", "F 2.797 -1.908 -0.399", "F 2.582 -0.711 -2.508", "F 0.576 0.355 -1.642", "F 2.595 0.474 -0.358", "O -0.186 2.595 -0.314", "O 0.526 1.318 1.980", "O 0.733 -0.864 0.560", "H -2.526 -0.571 1.770", "H -2.355 0.537 0.281", "H -2.382 -1.452 -1.207", "H -2.552 -2.564 0.282", "H 0.108 1.839 -0.868", "H -0.209 -1.094 0.428", "H 1.366 1.653 2.330", "H 0.364 3.342 -0.593", "H 0.291 1.924 1.231", "H 0.728 -0.028 1.133"], "intermediate 3": ["C -1.724 -0.897 2.069", "C -0.543 -1.504 1.880", "Si 0.778 -1.048 0.609", "F 1.052 -2.621 0.024", "F 0.791 0.651 0.890", "F 2.095 -1.212 1.665", "F -0.299 -0.778 -0.710", "F 1.694 1.514 -2.416", "O -2.101 1.086 -1.451", "O 0.132 2.507 -0.915", "O 2.230 -0.559 -0.763", "H -2.441 -1.220 2.835", "H -2.035 -0.038 1.461", "H -0.317 -2.357 2.538", "H -0.765 2.160 -1.169", "H 0.989 1.998 -1.795", "H -2.805 1.196 -0.793", "H 0.356 1.966 -0.121", "H -1.571 0.322 -1.134", "H 2.017 0.165 -1.402", "H 2.466 -1.332 -1.302"]}, "run_times": ["search by a learned potential (OrbMol-v2) plus a model of solvation, 2 runs (12 to 21 atoms): 333 to 1,256 s each on 16 vCPUs (AMD EPYC).", "convergence of saddles, with the descents to their ends, by B3LYP-D4 in C-PCM water, in PySCF, 5 runs (21 atoms): 320 to 830 s each on 8 vCPUs (AMD EPYC, Intel Xeon).", "relaxation of the lowest candidates by B3LYP-D4 in C-PCM water, in PySCF, 5 runs (21 atoms): 274 to 432 s each on 8 vCPUs (AMD EPYC, Intel Xeon).", "vibrations by B3LYP-D4 in C-PCM water, in PySCF, 8 runs (21 atoms): 348 to 471 s each on 16 vCPUs (AMD EPYC).", "def2-TZVPD single points in PySCF, in four functionals in SMD water, and in ωB97M-V also in C-PCM and a vacuum, 14 runs (2 to 21 atoms): 11 to 1,007 s each on 4 vCPUs (AMD EPYC, Intel Xeon).", "search by a learned potential (OrbMol-v2) plus a model of solvation, 4 runs (2 to 9 atoms): 11 to 37 s each on 4 vCPUs (AMD EPYC, Intel Xeon).", "relaxation of the lowest candidates by B3LYP-D4 in C-PCM water, in PySCF, 5 runs (2 to 12 atoms): 12 to 105 s each on 4 vCPUs (AMD EPYC, Intel Xeon).", "vibrations by B3LYP-D4 in C-PCM water, in PySCF, 5 runs (2 to 12 atoms): 7 to 189 s each on 4 vCPUs (AMD EPYC)."]}